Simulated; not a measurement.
{"formula": "Bi3FeMo2O12", "space_group": "C2/c", "property": "the electronic and static permittivities, Born charges and optical vibrations at Γ", "method": {"name": "the dielectric response, starting from the crystal as relaxed in PBE+D3", "program": "Our DFT code and perhaps", "run_in": "PBE+D3", "as_run": ["Our DFT code calculated the response to a field by perturbation theory in PBE+D3, for the relaxed crystal, in its magnetic order and averaged over that order's domains."], "by_quantity": ["birefringence: PBE+D3, of the electrons alone, at long wavelengths; in size", "refractive index: PBE+D3, of the electrons alone, at long wavelengths"], "in_general": "Perturbation theory gives the electronic permittivity and, except in most magnets, the Born charges. Where it can't take the ground state's functional, another stands in. Harmonic vibrations give the ions' part. Against measurements, r²SCAN's electronic permittivity was typically 5% off (HSE06's 2%), at worst 31% high or 66% low, and the top frequency 3%. Across 120 crystals, r²SCAN's static permittivity was typically 4% off below 20, and 21% above. Our DFT code gives the electrons' response and force constants. A repeat uses VASP. Our own scripts take slopes where runs give only forces or Berry phases, impose symmetry and sum rules, find the modes, and apply Gonze and Lee's formulas."}, "caution": "Some of these results are doubtful; see the notes after them.", "values": {"electronic_permittivity": 6.34, "static_permittivity": null, "refractive_index": 2.518, "birefringence": 0.177, "lowest_optical_vibration_at_Γ_in_cm⁻¹": null, "highest_vibration_at_Γ_without_the_longitudinal_shift_in_cm⁻¹": null, "highest_vibration_at_Γ_with_the_longitudinal_shift_in_cm⁻¹": null}, "structure": {"cell": {"a": 16.938, "b": 11.7, "c": 5.294, "beta": 107.7}, "sites": [["Bi", "4e", 0, 0.1509, 0.25], ["Bi", "8f", 0.1518, 0.387, 0.4075], ["Fe", "4e", 0, 0.6219, 0.25], ["Mo", "8f", 0.1677, 0.1269, 0.921], ["O", "8f", 0.0499, 0.2944, 0.5298], ["O", "8f", 0.0883, 0.4562, 0.001], ["O", "8f", 0.0896, 0.0458, 0.6933], ["O", "8f", 0.116, 0.208, 0.1185], ["O", "8f", 0.2171, 0.211, 0.7371], ["O", "8f", 0.2458, 0.0408, 0.1416]], "relaxed_in": "PBE+D3", "starting_structure": "a calculated one from the Materials Project"}, "notes_on_the_results": {"notes": ["Our DFT code calculated the response to a field by perturbation theory in PBE+D3, for the relaxed crystal, in its magnetic order and averaged over that order's domains.", "Electronic permittivity ε∞, with the ions held: 5.82 along b, and from 6.49 to 6.70 in the plane of a and c, with a mean of 6.34. Well below the gap and above the vibrations, the mean gives a refractive index of 2.518, and the birefringence is 0.177. In PBE+D3, whose gaps are usually too narrow, the least direct gap is only 1.38 eV, and spin–orbit coupling is left out, so the index and the figures that follow from it may be far off.", "Born charges in e, as means over directions, with their range over an element's sites: Bi +5.00 to +5.22, Fe +3.35, Mo +5.26, O −2.70 to −2.07.", "The run for the vibrations at Γ was stopped at our time limit, so neither they nor the static permittivity are given."], "on_the_method": {"caveats": ["In PBE+D3, whose gaps are usually too narrow, the least direct gap is only 1.38 eV, and spin–orbit coupling is left out, so the index and the figures that follow from it may be far off.", "D3's coefficients change steeply with this crystal's size, which may have given it a false cell, energy, modulus or magnetic order."]}}, "run_times": {"this_calculation": ["Our DFT code, PBE+D3 DFPT Γ-point phonons, permittivity and Born charges with their ground state, unfinished (72 atoms, 3×3×3 k-mesh, spin-polarised): 20 h on 32 vCPUs (Intel Xeon).", "Our DFT code, PBE+D3 DFPT permittivity and Born charges with their ground state (72 atoms, 3×3×3 k-mesh, 4×4×4 k-mesh for the field's response in a reduced basis, spin-polarised): 23 min on 32 vCPUs (AMD EPYC).", "Together these used 652 vCPU-hours."]}}